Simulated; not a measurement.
{"formula": "BaTe3", "space_group": "P-42_1m", "property": "spin–orbit splittings at the band edges", "method": {"name": "r²SCAN with spin–orbit coupling", "program": "dft", "known_error": "In our tests on 11 semiconductors with no atom heavier than tellurium, r²SCAN's split-off energies were typically 5% under the measured ones (in Carrier and Wei, arXiv:cond-mat/0403409), while its gaps are usually too narrow, and its spin splittings have had only one test against measurement (Sakano et al., arXiv:1205.3005)."}, "notes": ["The bands, and so the gap, were made self-consistent with spin–orbit coupling, with no atom moved.", "Coordinates of k are in the reciprocal axes of the conventional cell.", "The remaining notes are on the crystal's structure and ground state.", "Without spin–orbit coupling, a narrow gap in r²SCAN+rVV10 of a compound of Sb, Te, Hg or Tl can be too wide as well as too narrow."], "structure": {"cell": {"a": 7.967, "c": 4.415}, "sites": [["Ba", "2a", 0, 0, 0], ["Te", "2c", 0, 0.5, 0.1175], ["Te", "4e", 0.2001, 0.7001, 0.4961]], "relaxed_in": "r²SCAN+rVV10", "starting_structure": "a calculated one from the Materials Project"}, "values": {"r²SCAN_gap_without_the_coupling_eV": 1.11, "r²SCAN_gap_with_the_coupling_eV": 1.0, "valence_top_at": "near k = (0.01, 0, 0)", "conduction_bottom_at": "near k = (0.03, 0, 0.09)", "valence_spin_splitting_meV": 2, "valence_spin_splitting_coefficient_α_eV_Å": 0.1, "conduction_spin_splitting_meV": 23}, "ground_state": {"method": "r²SCAN+rVV10", "program": "dft", "energy_above_hull_meV_per_atom": 0, "magnetic_order": "none"}, "notes_on_the_results": {"notes": ["Without the coupling, neither edge is a threefold level that lies clear of the other bands, so no split-off energy is given.", "Spins at the valence edge: the band's two branches lie 1.6 meV apart. The edge lies 0.008 Å⁻¹ from Γ, where time reversal makes them meet, and under 1 meV higher than the band there. Near Γ they part by 2αk, with a linear coefficient α of 0.10 eV Å across [0 0 1] and next to nothing along it. The spins turn the opposite way to k as k goes round the point, in Dresselhaus's pattern. Their component along any one axis makes up at most 50% of their squared length, with each direction of k weighted by its splitting squared.", "Spins at the conduction edge: the band's two branches lie 23 meV apart. The edge lies 0.128 Å⁻¹ from Γ, where time reversal makes them meet, and 37 meV lower than the band there. That is more than the splitting, so the edge has been moved by something else, and no Rashba coefficient describes it. Close to Γ the band's branches part by 2αk, with α of 0.58 eV Å across [0 0 1] and next to nothing along it, which doesn't count as the edge's."]}, "run_times": {"this_property": ["r²SCAN single point, 2 runs (8 atoms): 4 s (45 k-points) and 11 s (160 k-points) on 4 vCPUs (AMD EPYC).", "r²SCAN single point with band energies, 4 runs (8 atoms, 45 k-points): from 9 s (bands at 13 k-points) to 21 s (bands at 45 k-points) on 4 vCPUs (AMD EPYC), summing to 60 s.", "r²SCAN+SOC single point with band energies (8 atoms, 45 k-points, with a search for the band edges): 5.0 min on 16 vCPUs (Intel Xeon).", "Together these used 84 vCPU-minutes."]}}